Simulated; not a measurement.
{"formula": "Y5NiSe4", "space_group": "I4/m", "property": "magnetic ground state among collinear orders", "method": {"name": "r²SCAN", "program": "dft", "known_error": "On metals of V to Ni other than oxides and halides in our tests, it told rightly whether a magnet has a net moment or is an antiferromagnet in 82 of 96, made strong magnets' net moments 14% too large on average, and gave moments to 13 of 22 that have no magnetic order. Its competing phases and elements may have used any of our builds. Put on one zero, their energies agreed within 0.13 meV per atom in nine of ten, but about one magnetic run in fifty ended in another state."}, "notes": ["The moments are spins alone, and a site's is that within a sphere whose radius is about 0.4 of its atom's shortest bond.", "A label such as Y1 counts that element's sites, in the structure's order."], "caution": "Some of these results are doubtful; see the notes after them.", "values": {"magnetic_order": "ferromagnetic", "kind_of_order_is_decided_in_this_method": false, "net_moment_μB_per_formula_unit": 0.86, "magnetisation_T": 0.042, "site_moments_μB": {"Y1": 0.03, "Y2": 0.06, "Ni": -0.08}, "spin_polarisation_at_fermi_level_percent": -53, "list_of_orders": [{"order": "parallel spins", "energy_meV_per_magnetic_atom": 0}, {"order": "no moments", "energy_meV_per_magnetic_atom": 1.7}]}, "structure": {"cell": {"a": 9.085, "c": 5.8}, "sites": [["Y", "2a", 0, 0, 0], ["Y", "8h", 0.2237, 0.4062, 0], ["Ni", "2b", 0, 0, 0.5], ["Se", "8h", 0.0922, 0.694, 0]], "relaxed_in": "r²SCAN", "starting_structure": "a calculated one from the Alexandria database"}, "ground_state": {"method": "r²SCAN", "program": "dft", "energy_above_hull_meV_per_atom": 33}, "notes_on_the_results": {"notes": ["By their coarse meshes of k-points, the list's energies can be several meV off.", "The polarisation is averaged over about 0.1 eV, and is negative since it favours the minority spin.", "The magnetic order is undecided, since no order with opposed spins was tried. The values are for parallel spins. The pairs that Se bridges at over 140° are Y–Se–Y at 5.80 Å (169°) and 5.96 Å (177°), all parallel. DFT often gives a metal weak moments that the real one lacks, so this one's may not be real.", "This is the lowest state found from two collinear starts. The list's distances and energies, per magnetic atom, are from rougher runs with fewer k-points, on the structure relaxed from parallel spins. With the two compared states relaxed and with the full k-points, the best other state lies 1.7 meV per magnetic atom higher. The atoms that count as magnetic here are 4/5 of the Y and all of the Ni."]}}